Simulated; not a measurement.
{"reaction": "[Ni(C₂H₃O₂)₂(H₂O)₃] + C₂H₃O₂⁻ ⇌ [Ni(C₂H₃O₂)₃(H₂O)₃]⁻", "what": "Binding of C₂H₃O₂⁻, to give Ni(II) with 3 × acetate, at a net charge of −1", "ligand": {"name": "acetate", "as_a_neutral_molecule": "C₂H₄O₂", "SMILES_without_its_movable_protons,_and_with_its_donors_numbered": "[O-:1]C(C)=[O:2]"}, "about": "An equilibrium in water at 25 °C and infinite dilution, of the sort that decides what wet etches, cleans and polishes dissolve and keep in solution. A complex here has one central atom, and is given in its lowest form found, with whatever number of bound waters that has. Ions and ligands are crossed to fill series, so many of these species would really precipitate, polymerise or react further, or form too slowly to be seen, and none of that is considered.", "series": ["Binding of C₂H₃O₂⁻, to give M(II) with 3 × acetate, at a net charge of −1", "Binding of L, with a charge of −1, to give Ni(II) with 3 × L, at a net charge of −1", "Binding of C₂H₃O₂⁻, to give Ni(II) with n × acetate, at a net charge of +2 − n"], "method": {"solvent": "There are two models of the water, both inside a continuum. The fuller one gives each solute 12 explicit outer waters, beyond any that are bound to its centre. The other has no outer waters. The continuum has no hydrogen bonds, and hydrates small or highly charged ions too weakly, so without outer waters a reaction that neutralises charge is often too favourable by many powers of ten.", "structures": "The learned potential OrbMol-v2, with a cheap continuum and corrections from DFT, searched the number of bound waters, the donors, the protons' places, the shape and the conformation. The lowest forms were then relaxed in B3LYP-D4 by PySCF, in C-PCM water with SMD's radii, with def2-SVP on H to F, def2-TZVP on heavier atoms (less the main groups' f functions), and diffuse functions on N, chalcogens and halogens. They were ranked by their free energy in ωB97M-V, the main method, less 8 kJ/mol for each bound water, which is our estimate of its gain from outer waters. The lowest was given outer waters, as were any close second and any likely form with one or two more bound waters, which may last only among outer ones. The lowest of those was then taken, by that method and the potential's vibrations, or by DFT's own where those were in doubt. It's used in every method. The model with no outer waters uses the form from which that cluster was begun, which needn't be its own lowest. Except under its clusters, a species is described below as it is with no outer waters.", "outer_waters": "The learned potential searched about 250 arrangements of the outer waters on that form, and B3LYP-D4 relaxed the whole of the likeliest cluster in which the solute keeps its protons and ligands. Its vibrations are from one-sided differences of DFT's forces, less the potential's estimate of their anharmonic error. A solute X has the chemical potential of X(H₂O)₁₂, less that of (H₂O)₁₂ at a twelfth of the liquid's concentration. One minimum so stands for the liquid's many arrangements. Bound waters may come off as it relaxes, which leaves more than 12 outer ones, and those further ones are subtracted at water's own chemical potential. The solute's conformation isn't searched again among the waters, so it may keep an inner hydrogen bond that they would really open. A free ligand, or an ion with only water's ligands, usually has the mean of two or three independent searches. Any CCSD(T) value with outer waters is ωB97M-V's, plus what CCSD(T) changes in the reaction without them, in which each proton is for this counted as H₃O⁺ less H₂O. There is none if a species has another form among the waters.", "free_energies": "All methods share the terms for nuclear motion: a rigid rotor with B3LYP-D4's unscaled harmonic vibrations, from differences of its forces, with Grimme's free-rotor entropy for modes under about 100 cm⁻¹. Small imaginary wavenumbers, which waters' nearly free turns often give, count as real. The terms include the spin's multiplicity and the symmetry number, which for a complex and its clusters is that of its donors on the nearest ideal polyhedron, halved if it's chiral and its ligand isn't. A linear complex has the whole molecule's, if that is larger. Other forms, conformers and orbital degeneracy aren't counted. Solutes are at 1 mol/L, and water is the pure liquid.", "stand_ins": "So it searched again, with a closed-shell element standing in for the centre, for the forms and outer waters of [Ni(C₂H₃O₂)₃(H₂O)₃]⁻. DFT relaxed both results with the real element, and the second was taken if it was clearly lower or a new form.", "energies": "Final energies are single points by PySCF, in the def2-TZVPD basis with density fitting, in SMD's continuum of water at 25 °C, with SMD18's radii for Br and I and at least 2 Å for each metal. Elements past Kr have def2's scalar-relativistic core potentials, and there is no other relativity, no spin–orbit coupling and no counterpoise correction. The second continuum is C-PCM, with 1.2 times the van der Waals radii (1.32 Å for H, and at least 2.4 Å for metals) and no surface tensions. The values in a vacuum are on the same structures. There most ions with two or more negative charges don't bind their last electrons, which only the basis holds in. Open shells are unrestricted. Several fillings of the centre's open shell were tried where its levels lie close. ", "water": "With outer waters, a water molecule's chemical potential is the step from (H₂O)₁₂ to (H₂O)₁₃, by the means of about 16 searches of each. Without them, it's that of one molecule in the continuum, at 55.34 mol/L.", "properties": "Charges, spins and Wiberg's bond orders are of ωB97M-V's orbitals in SMD, in intrinsic atomic orbitals that are built on the free atoms' Hartree–Fock orbitals. The frontier levels are that calculation's too, where the lowest empty one is often a diffuse state, and the dipole is about the centre of mass.", "tests": "Of 464 species that were searched again with twice the starts, 13 came out over 14 kJ/mol lower with outer waters, which is 2.5 powers of ten in a constant, and 13 as much higher. The largest fall was 25 kJ/mol. Of 925 searches of outer waters on ions that had several, 1 ended over 25 kJ/mol above their middle one, or the lower of two. Such a stray is left out, but wouldn't be noticed in a complex with a ligand, which nearly always has only one. In 189 reactions with no outer waters, ωB97M-V/def2-QZVPPD was 2.9 kJ/mol from the main method on average (4.2% of their free energies' mean size). In 189 reactions with no outer waters, ωB97M-V by Psi4 was 0.9 kJ/mol from the main method on average (1.3% of their free energies' mean size).", "runs": "The runs below include those on rival forms, whose warnings needn't apply to the forms that are used."}, "results": [{"model": "with 12 outer waters", "equation": "[Ni(C₂H₃O₂)₂(H₂O)₃] + C₂H₃O₂⁻ ⇌ [Ni(C₂H₃O₂)₃(H₂O)₃]⁻", "known_error": "Against 553 binding constants that were measured, or follow from measured constants, ωB97M-V's values with 12 outer waters were 2.5 powers of ten off on average (50% of their mean size), with a mean error of +1.8. The other methods' average misses were: PBE0-D3(BJ) 3.3, r²SCAN-D4 2.9, CCSD(T) 2.5 (on 131). Between like-charged cases that differ only in the ion or the ligand, the 2741 changes were off by 67% of their measured mean size, and 92% of the 1754 of a power of ten or more had the right sign. Within one oxidation state, the 2708 changes were off by 67% of their measured mean size, and 92% of the 1736 of a power of ten or more had the right sign. The check of ωB97M-V, whose marks were 2 powers of ten, 50% and 85%, was missed. For the 270 with a ligand that we class, like this one, as binding by one donor, the mean error was +0.3, with a standard deviation of 1.9. For the 16 with this case's charges, the mean error was −0.1, with a standard deviation of 2.0. For the 43 with this ion, the mean error was +3.4, with a standard deviation of 2.5. For the 17 with this ligand, the mean error was +0.6, with a standard deviation of 1.3.", "scatter": "Independent searches of one solute's outer waters scatter by about 6 kJ/mol, which here is a standard deviation of about 1.5 in the value.", "log₁₀ K of binding": {"ωB97M-V": 2.4, "PBE0-D3(BJ)": 2.6, "r²SCAN-D4": 2.9}, "agreement": "The 3 methods agree in sign, and span 0.5, or 21% of ωB97M-V's value. They share the structures and the model of the water, whose errors aren't in that spread."}, {"model": "with no outer waters", "equation": "[Ni(C₂H₃O₂)₂(H₂O)₃] + C₂H₃O₂⁻ ⇌ [Ni(C₂H₃O₂)₃(H₂O)₃]⁻", "known_error": "Against 553 binding constants that were measured, or follow from measured constants, ωB97M-V's values with no outer waters were 9.3 powers of ten off on average (185% of their mean size), with a mean error of +9.3. The other methods' average misses were: PBE0-D3(BJ) 10.0, r²SCAN-D4 10.1, LC-ωPBE-D3(BJ) 10.4, CCSD(T) 9.1 (on 188). Between like-charged cases that differ only in the ion or the ligand, the 2741 changes were off by 121% of their measured mean size, and 93% of the 1754 of a power of ten or more had the right sign. Within one oxidation state, the 2708 changes were off by 120% of their measured mean size, and 93% of the 1736 of a power of ten or more had the right sign. The check of ωB97M-V, whose marks were 2 powers of ten, 50% and 85%, was missed. For the 270 with a ligand that we class, like this one, as binding by one donor, the mean error was +6.9, with a standard deviation of 5.1. For the 16 with this case's charges, the mean error was +8.7, with a standard deviation of 4.2. For the 43 with this ion, the mean error was +9.3, with a standard deviation of 5.4. For the 17 with this ligand, the mean error was +5.8, with a standard deviation of 2.4.", "log₁₀ K of binding": {"ωB97M-V": 3.5, "PBE0-D3(BJ)": 4.1, "r²SCAN-D4": 5.1, "LC-ωPBE-D3(BJ)": 3.0}, "agreement": "The 4 methods agree in sign, and span 2.1, or 60% of ωB97M-V's value. They share the structures and the model of the water, whose errors aren't in that spread.", "in_another_continuum": {"ωB97M-V in C-PCM": 7.0}}], "free_energy's_parts_kJ_per_mol": {"ωB97M-V energy in a vacuum": -268.8, "ωB97M-V SMD solvation": 188.9, "B3LYP-D4 nuclear motion, with spin and symmetry": 60.0, "total with no outer waters": -19.9, "ωB97M-V change to the model with outer waters": 6.0, "total with 12 outer waters": -13.9}, "species": [{"species": "[Ni(C₂H₃O₂)₂(H₂O)₃]", "spin": "triplet", "spins_tried": ["triplet"], "ωB97M-V_⟨S²⟩": 2.003, "coordination_number": 6, "shape": "distorted octahedral", "opposite_each_other": ["H₂O and H₂O", "H₂O and carboxyl O of C₂H₃O₂", "carboxyl O of C₂H₃O₂ and carboxyl O of C₂H₃O₂"], "bonds_to_the_centre": [{"donor": "carboxyl O of C₂H₃O₂", "B3LYP-D4_lengths_Å": [2.027, 2.126, 2.13], "ωB97M-V_bond_orders": [0.21, 0.16, 0.17]}, {"donor": "H₂O", "B3LYP-D4_lengths_Å": [2.087, 2.104, 2.113], "ωB97M-V_bond_orders": [0.17, 0.15, 0.15]}], "ωB97M-V_charges_e": {"Ni": 1.37, "C₂H₃O₂, on average": -0.77, "H₂O, on average": 0.05}, "ωB97M-V_spin_on_the_centre": 1.77, "most_positive_proton": {"on": "O", "ωB97M-V_charge_e": 0.432, "B3LYP-D4_bond_length_Å": 0.971}, "ωB97M-V_levels_eV": {"highest filled": -9.794, "lowest empty": 0.642}, "ωB97M-V_dipole_D": 10.25, "ωB97M-V_SMD_solvation_energy_kJ_per_mol": -150.5, "B3LYP-D4_zero_point_energy_kJ_per_mol": 460.4, "symmetry_number": 1, "searched": {"relaxations by the learned potential": 660, "constitutions ranked by DFT": 61, "forms that DFT began to relax": 11}, "other_forms": [{"form": "[Ni(C₂H₃O₂)₂(H₂O)₄]", "spin": "triplet", "shape": "octahedral", "donors": {"carboxyl O of C₂H₃O₂": 2, "H₂O": 4}, "free_energy_above_it_with_no_outer_waters_kJ_per_mol": {"ωB97M-V": 2.6, "PBE0-D3(BJ)": -0.3, "r²SCAN-D4": -0.7, "LC-ωPBE-D3(BJ)": 4.3}}, {"form": "[Ni(C₂H₃O₂)₂(H₂O)₂]", "spin": "triplet", "shape": "octahedral", "donors": {"carboxyl O of C₂H₃O₂": 4, "H₂O": 2}, "free_energy_above_it_with_no_outer_waters_kJ_per_mol": {"ωB97M-V": 1.2, "PBE0-D3(BJ)": 4.1, "r²SCAN-D4": 4.0, "LC-ωPBE-D3(BJ)": -0.2}}], "forms_compared_with_outer_waters": {"about": "Each is from its own search, and as DFT left it. Their free energies are by ωB97M-V and the learned potential's vibrations, and are unsure by about 10 kJ/mol. ", "forms": [{"form": "[Ni(C₂H₃O₂)₂(H₂O)₃]", "spin": "triplet", "shape": "octahedral", "donors": {"carboxyl O of C₂H₃O₂": 3, "H₂O": 3}, "free_energy_kJ_per_mol": 0}, {"form": "[Ni(C₂H₃O₂)₂(H₂O)₄]", "spin": "triplet", "shape": "octahedral", "donors": {"carboxyl O of C₂H₃O₂": 2, "H₂O": 4}, "free_energy_kJ_per_mol": 0}]}, "its_clusters_with_outer_waters": [{"hydrogen_bonds_given_to_the_outer_waters": 5, "hydrogen_bonds_taken_from_them": 8, "ωB97M-V_charge_on_them_e": -0.03, "B3LYP-D4_bonds_to_the_centre_Å": {"carboxyl O of C₂H₃O₂": [2.074, 2.153, 2.155], "H₂O": [2.075, 2.081, 2.087]}, "ωB97M-V_chemical_potential_less_that_with_no_outer_waters_kJ_per_mol": -17.2}]}, {"species": "C₂H₃O₂⁻", "spin": "singlet", "ωB97M-V_most_negative_donor's_charge_e": -0.8, "ωB97M-V_levels_eV": {"highest filled": -9.431, "lowest empty": 1.207}, "ωB97M-V_dipole_D": 5.56, "ωB97M-V_SMD_solvation_energy_kJ_per_mol": -301.2, "B3LYP-D4_zero_point_energy_kJ_per_mol": 126.5, "symmetry_number": 1, "searched": {"relaxations by the learned potential": 132, "constitutions ranked by DFT": 1, "forms that DFT began to relax": 1}, "its_clusters_with_outer_waters": [{"hydrogen_bonds_given_to_the_outer_waters": 0, "hydrogen_bonds_taken_from_them": 5, "ωB97M-V_charge_on_them_e": -0.38, "ωB97M-V_chemical_potential_less_that_with_no_outer_waters_kJ_per_mol": -10.3}, {"hydrogen_bonds_given_to_the_outer_waters": 0, "hydrogen_bonds_taken_from_them": 6, "ωB97M-V_charge_on_them_e": -0.39, "ωB97M-V_chemical_potential_less_that_with_no_outer_waters_kJ_per_mol": -15.6}, {"hydrogen_bonds_given_to_the_outer_waters": 0, "hydrogen_bonds_taken_from_them": 5, "ωB97M-V_charge_on_them_e": -0.39, "ωB97M-V_chemical_potential_less_that_with_no_outer_waters_kJ_per_mol": -14.6}]}, {"species": "[Ni(C₂H₃O₂)₃(H₂O)₃]⁻", "spin": "triplet", "spins_tried": ["triplet"], "ωB97M-V_⟨S²⟩": 2.003, "coordination_number": 6, "shape": "octahedral", "opposite_each_other": ["H₂O and H₂O", "H₂O and carboxyl O of C₂H₃O₂", "carboxyl O of C₂H₃O₂ and carboxyl O of C₂H₃O₂"], "bonds_to_the_centre": [{"donor": "carboxyl O of C₂H₃O₂", "B3LYP-D4_lengths_Å": [2.073, 2.074, 2.074], "ωB97M-V_bond_orders": [0.18, 0.18, 0.18]}, {"donor": "H₂O", "B3LYP-D4_lengths_Å": [2.112, 2.116, 2.117], "ωB97M-V_bond_orders": [0.16, 0.16, 0.16]}], "ωB97M-V_charges_e": {"Ni": 1.36, "C₂H₃O₂, on average": -0.76, "H₂O, on average": -0.03}, "ωB97M-V_spin_on_the_centre": 1.77, "most_positive_proton": {"on": "O", "ωB97M-V_charge_e": 0.414, "B3LYP-D4_bond_length_Å": 0.969}, "ωB97M-V_levels_eV": {"highest filled": -9.523, "lowest empty": 0.807}, "ωB97M-V_dipole_D": 3.16, "ωB97M-V_SMD_solvation_energy_kJ_per_mol": -262.8, "B3LYP-D4_zero_point_energy_kJ_per_mol": 594.8, "symmetry_number": 2, "searched": {"relaxations by the learned potential": 528, "constitutions ranked by DFT": 49, "forms that DFT began to relax": 17}, "other_forms": [{"form": "[Ni(C₂H₃O₂)₃(H₂O)₂]⁻", "spin": "triplet", "shape": "octahedral", "donors": {"carboxyl O of C₂H₃O₂": 4, "H₂O": 2}, "free_energy_above_it_with_no_outer_waters_kJ_per_mol": {"ωB97M-V": -2.6, "PBE0-D3(BJ)": -0.8, "r²SCAN-D4": 1.0, "LC-ωPBE-D3(BJ)": -5.3}}, {"form": "[Ni(C₂H₃O₂)₃(H₂O)]⁻", "spin": "triplet", "shape": "octahedral", "donors": {"carboxyl O of C₂H₃O₂": 5, "H₂O": 1}, "free_energy_above_it_with_no_outer_waters_kJ_per_mol": {"ωB97M-V": -9.0, "PBE0-D3(BJ)": -4.0, "r²SCAN-D4": -2.6, "LC-ωPBE-D3(BJ)": -12.8}}], "B3LYP-D4_harmonic_wavenumbers_cm⁻¹": "19 25 32 43 44 47 49 56 64 98 112 127 145 152 161 173 184 190 211 222 247 267 268 280 295 322 328 439 446 457 509 514 517 589 599 603 620 621 625 671 672 672 925 927 927 1021 1022 1023 1029 1033 1043 1043 1044 1044 1344 1345 1346 1402 1403 1404 1422 1422 1423 1461 1462 1464 1540 1542 1554 1603 1605 1608 2965 2975 2978 3040 3040 3041 3124 3124 3124 3158 3159 3159 3799 3802 3804", "B3LYP-D4_atoms_Å": "Ni 0.000 0.000 0.000; O -0.008 1.366 -1.560; C 0.963 1.711 -2.304; C 0.700 2.809 -3.314; O 2.123 1.216 -2.229; H -0.327 2.749 -3.701; H 1.423 2.772 -4.140; H 0.810 3.779 -2.801; O -0.637 -1.501 -1.282; C -1.827 -1.819 -1.600; C -1.998 -2.993 -2.541; O -2.857 -1.238 -1.155; H -1.167 -3.049 -3.257; H -1.988 -3.918 -1.940; H -2.958 -2.940 -3.072; O 0.760 1.501 1.212; C 1.058 1.456 2.448; C 1.689 2.695 3.048; O 0.886 0.441 3.181; H 1.557 2.722 4.138; H 2.770 2.670 2.830; H 1.277 3.606 2.590; O -0.131 -1.361 1.615; O -1.974 0.595 0.460; O 1.984 -0.621 -0.399; H 0.277 -0.778 2.330; H 0.482 -2.103 1.494; H -2.148 1.478 0.100; H -2.458 -0.050 -0.146; H 1.974 -1.492 -0.824; H 2.179 0.039 -1.138", "forms_compared_with_outer_waters": {"about": "Each is from its own search, and as DFT left it. Their free energies are by ωB97M-V and the learned potential's vibrations, and are unsure by about 10 kJ/mol. ", "forms": [{"form": "[Ni(C₂H₃O₂)₃(H₂O)₃]⁻", "spin": "triplet", "shape": "octahedral", "donors": {"carboxyl O of C₂H₃O₂": 3, "H₂O": 3}, "free_energy_kJ_per_mol": 0}, {"form": "[Ni(C₂H₃O₂)₃(H₂O)]⁻", "spin": "triplet", "shape": "octahedral", "donors": {"carboxyl O of C₂H₃O₂": 5, "H₂O": 1}, "free_energy_kJ_per_mol": 9}]}, "its_clusters_with_outer_waters": [{"hydrogen_bonds_given_to_the_outer_waters": 3, "hydrogen_bonds_taken_from_them": 9, "ωB97M-V_charge_on_them_e": -0.26, "B3LYP-D4_bonds_to_the_centre_Å": {"carboxyl O of C₂H₃O₂": [2.079, 2.094, 2.095], "H₂O": [2.092, 2.094, 2.119]}, "ωB97M-V_chemical_potential_less_that_with_no_outer_waters_kJ_per_mol": -24.7}], "the_first_cluster's_B3LYP-D4_atoms_Å": "Ni 0.000 0.000 0.000; O -0.067 0.882 -1.881; C 0.884 1.360 -2.579; C 0.502 2.054 -3.865; O 2.099 1.279 -2.242; H 1.382 2.445 -4.390; H -0.195 2.877 -3.641; H -0.031 1.344 -4.516; O -0.786 -1.713 -0.911; C -2.003 -2.049 -1.090; C -2.250 -3.396 -1.729; O -2.983 -1.335 -0.741; H -1.564 -3.555 -2.573; H -2.037 -4.177 -0.980; H -3.291 -3.497 -2.060; O 0.807 1.721 0.881; C 1.011 1.947 2.120; C 1.542 3.312 2.497; O 0.773 1.106 3.029; H 2.283 3.657 1.763; H 0.702 4.025 2.482; H 1.975 3.302 3.505; O -0.048 -1.042 1.814; O -1.892 0.749 0.494; O 1.991 -0.615 -0.382; H 0.225 -0.289 2.416; H 0.646 -1.737 1.954; H -2.079 1.604 0.037; H -2.466 0.066 0.055; H 1.974 -1.511 -0.814; H 2.220 0.049 -1.089; O 1.914 -2.762 2.535; H 1.679 -2.723 3.496; H 2.636 -2.104 2.390; O -2.936 -0.596 4.513; H -2.887 -1.084 3.652; H -3.366 0.246 4.301; O 2.714 4.012 -2.084; H 3.399 4.195 -1.424; H 2.690 3.033 -2.161; O 1.809 -4.773 0.716; H 1.892 -4.105 1.441; H 2.641 -5.270 0.732; O 1.510 -3.051 -1.444; H 0.581 -2.733 -1.331; H 1.642 -3.704 -0.717; O 1.016 -2.563 5.105; H 0.539 -1.696 5.191; H 1.677 -2.560 5.814; O -2.383 3.080 -0.936; H -1.459 3.415 -1.011; H -2.525 2.508 -1.718; O -2.613 0.897 -2.800; H -3.031 0.229 -2.229; H -1.660 0.853 -2.537; O -2.547 -2.036 2.226; H -1.627 -1.705 2.068; H -3.019 -1.806 1.408; O -0.310 -0.179 5.295; H -1.249 -0.311 5.017; H 0.077 0.391 4.602; O 0.242 3.951 -0.641; H 0.478 3.166 -0.094; H 1.027 4.077 -1.215; O 3.624 -0.744 1.806; H 4.512 -0.997 1.513; H 3.099 -0.635 0.974"}], "run_times": ["a search by a learned potential (OrbMol-v2, with a cheap continuum), with single points by B3LYP-D4 in C-PCM water in PySCF (27 atoms): 448 s on 16 vCPUs (AMD EPYC).", "relaxation of the likeliest forms by B3LYP-D4 in C-PCM water, in PySCF, 4 runs (27 to 31 atoms): 607 to 1,841 s each on 16 vCPUs (AMD EPYC, Intel Xeon).", "a search by a learned potential (OrbMol-v2, with a cheap continuum), with single points and forces by B3LYP-D4 in C-PCM water in PySCF, 3 runs (27 to 31 atoms): 597 to 1,975 s each on 16 vCPUs (AMD EPYC, Intel Xeon).", "a search by a learned potential (OrbMol-v2, with a cheap continuum), with single points by B3LYP-D4 in C-PCM water in PySCF, 2 runs (3 to 7 atoms): 18 to 34 s each on 8 vCPUs (AMD EPYC, Intel Xeon).", "relaxation of the likeliest forms by B3LYP-D4 in C-PCM water, in PySCF, 2 runs (3 to 7 atoms): 17 to 29 s each on 4 vCPUs (AMD EPYC).", "vibrations by B3LYP-D4 in C-PCM water, in PySCF, 2 runs (3 to 7 atoms): 5 to 31 s each on 4 vCPUs (AMD EPYC).", "def2-TZVPD single points in PySCF, in four functionals in SMD water, and in ωB97M-V also in C-PCM and a vacuum, 5 runs (3 to 24 atoms): 11 to 1,670 s each on 4 vCPUs (AMD EPYC, Intel Xeon).", "def2-TZVPD single points in PySCF, in four functionals in SMD water, and in ωB97M-V also in C-PCM and a vacuum, 8 runs (25 to 31 atoms): 858 to 1,960 s each on 8 vCPUs (AMD EPYC, Intel Xeon).", "vibrations by B3LYP-D4 in C-PCM water, in PySCF, 4 runs (21 to 27 atoms): 725 to 1,546 s each on 16 vCPUs (AMD EPYC).", "a search of outer waters by a learned potential (OrbMol-v2, with a cheap continuum), 7 runs (43 to 67 atoms): 577 to 1,465 s each on 32 vCPUs (AMD EPYC, Intel Xeon).", "relaxation with outer waters by B3LYP-D4 in C-PCM water, in PySCF, 6 runs (60 to 67 atoms): 1,285 to 4,384 s each on 32 vCPUs (AMD EPYC).", "def2-TZVPD single points in PySCF, in three functionals in SMD water, 3 runs (60 to 63 atoms): 1,185 to 1,997 s each on 32 vCPUs (AMD EPYC, Intel Xeon).", "vibrations with outer waters by B3LYP-D4 in C-PCM water, in PySCF, 15 runs (43 to 67 atoms): 1,061 to 3,763 s each on 32 vCPUs (AMD EPYC, Intel Xeon).", "relaxation with outer waters by B3LYP-D4 in C-PCM water, in PySCF, 3 runs (43 atoms): 378 to 845 s each on 16 vCPUs (AMD EPYC).", "def2-TZVPD single points in PySCF, in three functionals in SMD water, 3 runs (43 atoms): 897 to 1,159 s each on 8 vCPUs (AMD EPYC).", "a search by a learned potential (OrbMol-v2, with a cheap continuum and a closed-shell stand-in for the centre), with single points and forces by B3LYP-D4 in C-PCM water in PySCF (31 atoms): 1,825 s on 16 vCPUs (AMD EPYC).", "vibrations by B3LYP-D4 in C-PCM water, in PySCF, 2 runs (28 to 31 atoms): 753 to 1,423 s each on 32 vCPUs (AMD EPYC, Intel Xeon).", "a search of outer waters by a learned potential (OrbMol-v2, with a cheap continuum), with a closed-shell stand-in for the centre, 2 runs (61 to 67 atoms): 1,906 to 2,394 s each on 32 vCPUs (AMD EPYC).", "def2-TZVPD single points in PySCF, in three functionals in SMD water (67 atoms): 2,471 s on 60 vCPUs (AMD EPYC)."]}